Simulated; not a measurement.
{"formula": "FeIr4CuGa2", "space_group": "P4/mmm", "property": "relaxed structure and formation energy", "method": {"name": "r²SCAN", "program": "our DFT code", "known_error": "On magnetic metals in our tests, it missed measured formation enthalpies by 0.08 eV per atom and volumes by 2% on average. Its competing phases and elements may have used any of our builds. Put on one zero, their energies agreed within 0.13 meV per atom in nine of ten, but about one magnetic run in fifty ended in another state."}, "notes": ["A learned potential took the relaxation's first steps, and DFT finished it. No distortion of lower symmetry was looked for, except any that an order of spins or orbitals brings, so the crystal may be unstable against one.", "The values with spin–orbit coupling rest on a further run, with no atom moved and the spins started along c. All the others leave it out. In our tests on six compounds, our DFT code and VASP differed by 0.01 eV per atom on average in the coupling's effect on the formation energy.", "The hull is built from a list of measured and predicted phases of these elements, in the same method. Most of those were relaxed by a learned potential and then loosely by DFT, which in a few left the potential's cell as it was.", "In our tests the cohesive energies of 22 transition metals missed by 0.4 eV per atom on average, and a compound carries its elements' errors in proportion.", "The states at the Fermi level are averaged over about 0.1 eV.", "A label such as Ga1 counts that element's sites, in the structure's order.", "Our list of phases has no other structure of this formula, so none was compared.", "r²SCAN puts the magnetic metals Cr, Fe and Co too low in energy beside many of their compounds, so one that has been made can seem unstable, most of all where that element is among its competing phases. In our tests, the formation energies of CoSb, Co₂P, Zr₂Co, HfCo₂, FeGe, FeSi and Cr₃Si lay about 0.1 to 0.2 eV per atom above measured ones, but those of Pt's alloys with Cr or Fe (CrPt₃, FePt, FePt₃ and Fe₃Pt) lay about as far below.", "r²SCAN can give a metal moments that are too large, or that the real one lacks, and can choose the wrong order."], "structure": {"cell": {"a": 4.24, "c": 5.994}, "sites": [["Fe", "1a", 0, 0, 0], ["Ir", "4i", 0, 0.5, 0.2495], ["Cu", "1d", 0.5, 0.5, 0.5], ["Ga", "1b", 0, 0, 0.5], ["Ga", "1c", 0.5, 0.5, 0]], "relaxed_in": "r²SCAN", "before_relaxation": {"source": "a calculated one from the Open Quantum Materials Database", "space_group": "P4/mmm", "cell": {"a": 4.266, "c": 6.053}, "sites": [["Fe", "1a", 0, 0, 0], ["Ir", "4i", 0, 0.5, 0.2487], ["Cu", "1d", 0.5, 0.5, 0.5], ["Ga", "1b", 0, 0, 0.5], ["Ga", "1c", 0.5, 0.5, 0]]}}, "values": {"formation_energy_eV_per_atom": -0.283, "energy_above_hull_meV_per_atom": 13, "cohesive_energy_eV_per_atom": 5.62, "band_gap_eV": 0.0, "states_at_fermi_level_per_eV_per_atom": 0.39, "unenhanced_sommerfeld_coefficient_mJ_per_K2_per_mol_of_atoms": 0.91, "density_g_per_cm3": 15.84, "volume_Å3_per_atom": 13.47, "magnetic_order": "ferromagnetic", "kind_of_order_is_decided_in_this_method": true, "net_moment_μB_per_formula_unit": 4.48, "formation_energy_with_spin_orbit_eV_per_atom": -0.262, "band_gap_with_spin_orbit_eV": 0.0, "states_at_fermi_level_with_spin_orbit_per_eV_per_atom": 0.42, "dimensions_of_bonding": 3, "is_polar": false, "nearest_neighbours_Å": {"Fe–Ir": 2.59, "Ir–Ga": 2.59, "Ir–Cu": 2.6}, "neighbours": {"Fe": "8 Ir at 2.59 Å and 6 Ga at 3.00 Å", "Ir": "2 Fe at 2.59 Å, 4 Ga (2 at 2.59 and 2 at 2.60 Å), 2 Cu at 2.60 Å and 6 Ir (1 at 2.99 and 5 at 3.00 Å)", "Cu": "8 Ir at 2.60 Å and 6 Ga at 3.00 Å", "Ga1": "8 Ir at 2.60 Å, 2 Fe at 3.00 Å and 4 Cu at 3.00 Å", "Ga2": "8 Ir at 2.59 Å, 2 Cu at 3.00 Å and 4 Fe at 3.00 Å"}, "lowest_mixture_of_other_formulas": [{"formula": "Ir2FeGa", "space_group": "Fm-3m", "share_of_atoms": 0.435, "formation_energy_eV_per_atom": -0.35, "structure_is_from": "the Materials Project"}, {"formula": "Ir6CuGa5", "space_group": "Cmmm", "share_of_atoms": 0.339, "formation_energy_eV_per_atom": -0.396, "structure_is_by_analogy": true}, {"formula": "FeIr7", "space_group": "Fm-3m", "share_of_atoms": 0.129, "formation_energy_eV_per_atom": -0.071, "structure_is_from": "Alexandria"}, {"formula": "Cu", "share_of_atoms": 0.097}], "energy_above_that_mixture_meV_per_atom": 13}, "notes_on_the_results": {"notes": ["The formation energy is relative to ferromagnetic bcc Fe, fcc Ir, fcc Cu and α-Ga."]}, "run_times": {"relaxation_and_ground_state": ["The learned potential PET-OMat, first guess at the structure, which DFT may not use (8 atoms): 15 s on 4 vCPUs (AMD EPYC).", "Our DFT code, r²SCAN single point, 11 runs: from 7 s (8 atoms, 96 k-points, spin-polarised) to 26 s (16 atoms, 196 k-points, spin-polarised, light settings) on 4 vCPUs (AMD EPYC), summing to 3.3 min.", "Our DFT code, r²SCAN single point, 4 runs (spin-polarised): from 15 s (16 atoms, 250 k-points, light settings) to 47 s (32 atoms, 128 k-points, light settings) on 16 vCPUs (AMD EPYC), summing to 1.7 min.", "Our DFT code, r²SCAN relaxation, 4 runs (spin-polarised): from 12 s (8 atoms, 360 k-points, 5 steps) to 19 s (16 atoms, 243 k-points, 5 steps) on 16 vCPUs (AMD EPYC), summing to 57 s.", "Our DFT code, r²SCAN relaxation (16 atoms, 243 k-points, spin-polarised, 4 steps): 2.3 min on 16 vCPUs (AMD EPYC).", "Our DFT code, r²SCAN single point, 2 runs (16 atoms, spin-polarised): 86 s (384 k-points) and 1.8 min (392 k-points) on 16 vCPUs (AMD EPYC).", "Our DFT code, r²SCAN single point with band energies (8 atoms, 784 k-points, bands at 207 k-points, spin-polarised): 14 s on 16 vCPUs (AMD EPYC).", "Our DFT code, r²SCAN single point with density of states (8 atoms, 245 k-points, 1,960-point k-mesh for the density of states, spin-polarised): 11 s on 16 vCPUs (AMD EPYC).", "Our DFT code, r²SCAN+SOC single point with density of states (8 atoms, 245 k-points, 1,960-point k-mesh for the density of states): 34 s on 16 vCPUs (AMD EPYC).", "Together these used 2.7 vCPU-hours."]}}